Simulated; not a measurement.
{"formula": "TlAg2LaCl6", "space_group": "R3", "property": "electric field gradients and quadrupole couplings", "method": {"name": "r²SCAN+rVV10", "program": "dft", "known_error": "In our tests on 74 crystals, 83 quadrupole couplings of various elements lay typically 10% from the measured ones, and within 25% four times in five, though small ones can be far off."}, "notes": ["The gradients are for atoms at rest. Vzz is the tensor's principal value of largest size. A coupling is the size of eQVzz/h, for the isotope's tabulated quadrupole moment Q (Stone, IAEA, INDC(NDS)-0833, 2021). A site's number counts its element's sites in the structure's order.", "Spin–orbit coupling is left out, which can move the gradients at and beside Tl. In our tests it moved some heavy elements' by next to nothing, and Bi's in Bi₂Se₃ by over half.", "We haven't compared a gradient at Tl with measurement, so the known error doesn't cover it.", "The remaining notes are on the crystal's structure and ground state.", "r²SCAN+rVV10 puts Cu's and Ag's filled d levels too high, so such a compound's gap is typically 1 to 2 eV too narrow, and can close."], "caution": "Some of these results are doubtful; see the notes after them.", "structure": {"cell": {"a": 7.129, "c": 19.015}, "sites": [["Tl", "3a", 0, 0, 0], ["Ag", "3a", 0, 0, 0.2034], ["Ag", "3a", 0, 0, 0.7187], ["La", "3a", 0, 0, 0.5221], ["Cl", "9b", 0.0197, 0.6842, 0.7895], ["Cl", "9b", 0.0879, 0.3419, 0.2873]], "relaxed_in": "r²SCAN+rVV10", "starting_structure": "a calculated one from the Alexandria database"}, "values": {"sites": {"Tl": {"Vzz_1e21_V_per_m2": 6.32, "asymmetry": 0.0}, "Ag1": {"Vzz_1e21_V_per_m2": 0.3, "asymmetry": 0.01}, "Ag2": {"Vzz_1e21_V_per_m2": 0.35, "asymmetry": 0.01}, "La": {"Vzz_1e21_V_per_m2": 2.01, "asymmetry": 0.0, "isotope": "139La", "quadrupole_coupling_size_MHz": 10.0, "highest_NQR_line_MHz": 2.15}, "Cl1": {"Vzz_1e21_V_per_m2": -4.28, "asymmetry": 0.87, "Vzz_axis": "at 86° to its shortest bond (to Ag)", "isotope": "35Cl", "quadrupole_coupling_size_MHz": 8.46, "highest_NQR_line_MHz": 4.73}, "Cl2": {"Vzz_1e21_V_per_m2": 3.86, "asymmetry": 0.83, "Vzz_axis": "at 13° to its shortest bond (to Ag)", "isotope": "35Cl", "quadrupole_coupling_size_MHz": 7.62, "highest_NQR_line_MHz": 4.23}}}, "ground_state": {"method": "r²SCAN+rVV10", "program": "dft", "energy_above_hull_meV_per_atom": 83, "magnetic_order": "none"}, "notes_on_the_results": {"notes": ["By Löwdin's projections, Cl1's p orbital along the axis of Vzz holds 1.88 electrons, and the two across it 1.81 each on average; Cl2's p orbital along the axis of Vzz holds 1.83 electrons, and the two across it 1.83 each on average. These counts move charge from anions to cations, so they compare only between sites with like neighbours, and to about 0.03 electron. In our tests an imbalance of under 0.2 electron followed the gradient poorly.", "Where the asymmetry is near 1, Vzz's sign and axis say little.", "The remaining notes are on the crystal's structure and ground state.", "The crystal's relaxation began in space group P1 with 10 atoms in the primitive cell, and ended within 0.03 Å of the higher symmetry of space group R3."]}, "run_times": {"this_property": ["r²SCAN+rVV10 single point with electric field gradients (10 atoms, 168 k-points): 19 s on 16 vCPUs (Intel Xeon).", "r²SCAN+rVV10 single point (10 atoms, 168 k-points): 84 s on 16 vCPUs (Intel Xeon).", "Together these used 27 vCPU-minutes."]}}